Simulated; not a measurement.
{"material": "amorphous C₅₀Si₃₃N₁₇ at 2.460 g/cm³", "nominal_atomic_percent": {"C": 50.0, "N": 17.0, "Si": 33.0}, "how_its_cells_were_made": "Learned potentials (NEPs) cooled 6 melts of about 100 atoms (starting temperature 3700 to 4200 K) at 8.2 to 33 K/ps, at the stated density. Of several coolings of each, the amorphous one of lowest energy was annealed by the learned potential PET-MAD. The amorphous ones were 6 from NEP89. VASP, in r²SCAN+rVV10 without spin, then relaxed each glass's atoms at 0 K. Springs hindered gas molecules from forming while it was hot. The density is an input. So fast a quench leaves far more dangling bonds than a real film has, and the composition may really crystallise or unmix.", "cell": "Number 4 of 6. One cell's values scatter about the glass's.", "atoms_in_the_cell": {"C": 52, "N": 18, "Si": 34}, "structure": {"method": "A learned potential's quench, last relaxed in r²SCAN+rVV10 by our DFT code.", "cubic_cell_side_angstrom": 10.733, "positions_angstrom": {"C": [[3.02, 7.84, 5.12], [8.62, 6.86, 2.46], [9.23, 2.25, 10.25], [4.14, 2.07, 5.71], [8.23, 9.62, 6.58], [5.78, 9.28, 6.14], [1.32, 6.66, 0.32], [2.18, 4.97, 7.91], [1.6, 9.76, 2.07], [10.13, 2.59, 3.21], [5.09, 1.39, 9.27], [3.47, 1.39, 4.51], [8.95, 1.38, 9.08], [10.51, 2.4, 0.05], [1.33, 3.83, 1.58], [4.11, 7.83, 10.58], [8.2, 2.19, 5.52], [5.51, 7.32, 0.03], [8.55, 8.25, 2.7], [7.92, 4.24, 6.92], [9.11, 0.07, 8.66], [8.1, 3.2, 10.51], [2.54, 6.31, 8.13], [5.01, 2.19, 8.06], [0.18, 7.25, 0.08], [6.66, 4.92, 9.17], [8.34, 1.44, 6.76], [3.68, 10.64, 4.32], [3.85, 5.0, 10.28], [8.17, 3.47, 8.07], [0.81, 2.32, 3.38], [6.25, 5.88, 3.9], [2.35, 3.81, 8.78], [6.53, 8.23, 0.22], [7.71, 3.89, 9.38], [3.89, 9.14, 0.17], [3.33, 3.76, 9.87], [4.6, 1.46, 6.87], [3.04, 9.44, 7.28], [5.34, 0.02, 9.14], [8.03, 3.62, 5.64], [7.08, 9.38, 5.67], [0.7, 9.51, 2.86], [9.78, 7.91, 10.51], [5.77, 6.79, 4.78], [5.93, 10.37, 3.16], [1.86, 2.88, 2.59], [0.15, 3.53, 0.91], [8.51, 2.15, 7.95], [9.2, 5.76, 3.25], [8.57, 0.05, 7.22], [4.74, 9.94, 3.75]], "N": [[1.22, 1.02, 8.3], [4.59, 1.9, 1.57], [4.74, 3.72, 3.65], [2.56, 1.06, 0.05], [8.85, 10.59, 3.8], [8.97, 6.83, 7.41], [1.17, 6.35, 3.38], [0.17, 5.54, 5.87], [3.51, 5.93, 2.52], [2.87, 4.95, 5.1], [6.09, 4.57, 1.34], [0.1, 8.99, 7.78], [0.77, 10.16, 10.27], [5.08, 4.74, 6.62], [1.33, 2.85, 6.16], [7.39, 1.9, 2.34], [10.11, 8.06, 5.04], [1.24, 0.01, 5.71]], "Si": [[1.01, 1.12, 10.05], [8.61, 1.58, 3.69], [9.6, 4.13, 2.27], [2.58, 9.64, 5.36], [4.26, 3.91, 5.31], [7.42, 9.57, 3.77], [5.41, 3.93, 8.07], [7.46, 5.96, 7.61], [2.32, 10.09, 0.41], [10.53, 6.44, 4.43], [1.57, 1.57, 4.95], [5.08, 5.1, 2.67], [10.18, 5.51, 7.5], [7.47, 3.47, 1.54], [9.58, 8.32, 6.71], [9.88, 9.2, 3.7], [3.26, 7.58, 7.0], [1.33, 10.23, 7.41], [6.03, 0.89, 1.84], [8.26, 7.79, 0.87], [2.75, 6.35, 4.08], [7.75, 4.66, 4.05], [5.49, 6.51, 6.62], [5.61, 5.43, 10.64], [3.69, 2.47, 2.97], [4.75, 10.3, 7.4], [1.58, 4.59, 6.14], [4.79, 8.38, 4.76], [1.83, 5.71, 1.88], [2.88, 6.53, 9.94], [10.23, 9.4, 9.41], [3.96, 2.06, 10.67], [5.65, 9.95, 0.09], [1.74, 2.48, 7.74]]}}, "density": {"method": "It's an input.", "g_per_cm3": 2.46}, "pressure": {"method": "The static pressure at that density, in r²SCAN+rVV10 by our DFT code.", "known_error": "It was within 1.5 GPa of VASP's in 19 films. It depends on the quench, and isn't a prediction of a deposited film's stress.", "gpa": -4.6}, "thermal_conductivity": {"method": "Calculated by the harmonic theory of Allen and Feldman, in r²SCAN+rVV10 without spin, by our plane-wave PAW DFT code. That relaxed the cell's atoms again at its volume, to 0.003 eV/Å, and found its force constants by perturbation theory, at 500 eV and the k-point (¼, ¼, ¼). They were interpolated to 4×4×4 wavevectors. The long-ranged forces of the Born charges are left out in this cell, where the filled and empty levels at that k-point, which may be a defect's, lie within 0.5 eV, and the levels there are smeared by 0.05 eV. A mode's diffusivity sums its couplings to the others by the heat flux, and we gave that sum's delta function a Gaussian's standard deviation of 1.8 meV, which is four spacings of the lower half of the modes. The modes have Bose–Einstein statistics, and the structure is frozen at every temperature. Anharmonicity, the long free paths of sound waves, any electrons' heat and a film's interfaces are left out.", "known_error": "It failed its check, and can read far too low. For 17 films of silicon nitride, silicon and carbon at room temperature, it gave a median 0.7 of the measured value, and 0.4 to 1.0 for eight in ten. It told them apart no better than one constant does. Hydrogenated silicon came out at a third of the measured value, and a bulk diamond-like carbon at under a tenth. Three carbon films read 0.8 to 1.5 at room temperature, and 0.4 to 0.9 at 100 K.", "cautions": ["Some of these results are doubtful; see the notes after them."], "at_300_k_w_per_m_k": 1.12, "along_x_y_and_z_at_300_k_w_per_m_k": [1.02, 1.27, 1.08], "by_temperature_w_per_m_k": {"100 K": 0.44, "150 K": 0.704, "200 K": 0.896, "250 K": 1.03, "300 K": 1.12, "400 K": 1.24, "500 K": 1.3, "600 K": 1.34}, "notes_on_the_results": {"cautions": ["In this cell, halving or doubling the Gaussian changes the value at 100 K by 16%."]}}, "run_times": ["r²SCAN+rVV10 relaxation, perturbation theory and Allen–Feldman sums in our DFT code (104 atoms): 526 s on 16 vCPUs (AMD EPYC)."]}